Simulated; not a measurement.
{"formula": "MgZnSe2", "space_group": "Pmc2_1", "property": "point defect", "of": {"defect": "interstitial Se"}, "method": {"name": "r²SCAN+rVV10 supercell at one k-point, searched from several starting structures in PBEsol, corrected for its size, and set against HSE06's band edges", "program": "VASP 6.6.1, with our DFT code for the band edges and the permittivity, and pydefect 0.10.1 for the correction"}, "notes": ["Charges from +2 to −2 were calculated, in a supercell of 48 atoms whose images lie 9.8 Å apart. There, at one mean-value k-point, away from Γ, VASP relaxed 16 defect structures with PBEsol, and then, with r²SCAN+rVV10, the best at each charge that the defect held. A relaxation stops, often at its first step in the second functional, once it is predicted to gain under 4 meV more in the first or 8 meV in the second, and that gain is counted. One that runs out of steps may have up to 50 meV left. The size correction (after Kumagai and Oba) uses a static permittivity of 7.6 to 8.1 by axis.", "Only its likeliest places were calculated, so a lower one may have been missed. Only the nearest neighbours are listed, so longer bonds may be left out. HSE06 often makes so wide a gap too narrow, by a few tenths of an eV or, in the widest, by over 2 eV, so levels may lie further from one edge or both than is given, and one just inside the true gap may be missed. The edges' error also passes into the formation energies of charged states, and of those with a shallow or localised carrier.", "The remaining notes are on the crystal's structure and ground state.", "The gap in r²SCAN+rVV10 is typically 20 to 30% too narrow, by our tests."], "caution": "Some of these results are doubtful; see the notes after them.", "values": {"host_band_gap_eV": 3.0, "stable_charges": [0, -2], "further_charges_may_be_stable": true, "transition_levels": [{"charges": "0/-2", "above_valence_band_eV": 2.72, "below_conduction_band_eV": 0.28}], "formation_energy_with_fermi_level_at_valence_band_top_eV": {"0": 1.15, "-2": 6.58}, "formation_energy_with_fermi_level_in_mid_gap_eV": 1.15, "growth_for_these_energies": {"favours_the_defect": "most", "chemical_potentials_from_elements_at_0_K_eV": {"Se": -0.07}, "in_equilibrium_with": ["the phases into which the crystal would decompose, in its place", "solid MgSe from the Materials Project", "solid MgSe₂ from the Materials Project"]}, "opposite_growth": {"chemical_potentials_from_elements_at_0_K_eV": {"Se": -1.66}, "in_equilibrium_with": ["the phases into which the crystal would decompose, in its place", "elemental Zn", "solid ZnSe from the Materials Project"], "adds_to_formation_energy_eV": 1.59}}, "structure": {"cell": {"a": 4.081, "b": 7.11, "c": 6.685}, "sites": [["Mg", "2a", 0, 0.1706, 0], ["Zn", "2b", 0.5, 0.3363, 0.4994], ["Se", "2a", 0, 0.1738, 0.3841], ["Se", "2b", 0.5, 0.3436, 0.8662]], "relaxed_in": "r²SCAN+rVV10", "starting_structure": "a calculated one from the Alexandria database"}, "ground_state": {"method": "r²SCAN+rVV10", "program": "our DFT code", "energy_above_hull_meV_per_atom": 27, "magnetic_order": "none"}, "notes_on_the_results": {"notes": ["Aligned by the mean electrostatic potential, HSE06's valence-band top lies 0.33 eV below r²SCAN+rVV10's, and its conduction-band bottom 0.18 eV above r²SCAN+rVV10's, whose gap is 2.49 eV with the supercell's settings. Unless it is said below, a deep level stays put while those edges move, so its depth changes by that edge's shift.", "The level (0/−2) takes more than one electron at once, but there the charge −1 lies 0.03 eV higher with its hole self-trapped (and its self-interaction taken out), so near that a negative U isn't shown.", "At a charge of −2, it has 2 Zn at 2.55 to 2.96 Å, 4 Mg at 2.62 Å and 3 Se at 3.08 Å. At a charge of 0, it has 1 Zn at 2.39 Å, 1 Se at 2.44 Å and 2 Mg at 2.68 Å, and one Se atom has moved 1.3 Å away from it.", "These energies put the crystal 27 meV per atom above its competing phases of other formulas, which is within the functional's error, so it is taken as level with them, which narrows the chemical potentials' range or fixes them. From its element at 0 K, whatever else that would form, it costs 0.07 eV less.", "The following capture's numbers are only for information, and aren't settled, since one of its two states is never stable. At a charge of −1 the defect can capture an electron from the conduction-band bottom, which frees 0.31 eV. The atoms then move, by 14.1 amu^½ Å in mass-weighted distance, and give 0.92 eV to phonons, which is more than that, so it gives off no light. Of that relaxation, 0.06 eV is the correction for the cell's size, mostly for the ions' polarisation beyond it. The motion and its forces are only those within the cell. By the forces that set off that motion, the phonons' mean energy is 18 meV, and so the Huang–Rhys factor is 51. The two states' parabolas cross 0.10 eV up, which is the classical barrier to capture without light. Any error in HSE06's gap passes into these energies. This capture is at the level (−1/−2), 2.69 eV above the valence-band top and 0.31 eV below the conduction-band bottom. That isn't among the levels above, since the state at a charge of −1 misses being stable by 0.03 eV where it comes nearest. In that state the hole traps itself. 33% of its orbital is on one Se, with 51% in all on three more Se and 6% on one Zn, up to 5.9 Å away. The first Se's 2 bonds to Zn, of 2.31 to 2.60 Å, lengthen by between 0.04 and 1.55 Å, and its 2 bonds to Mg, of 2.61 to 2.66 Å, shorten by between 0.06 and 0.09 Å. The Se moves 1.23 Å relative to those neighbours. Of the atoms that hold it, two Se close from 3.64 to 3.10 Å.", "At a charge of +1, r²SCAN+rVV10's own state would be stable. It is left out, since this method can't put a further hole's energy on the same footing as the trapped first one's, so the defect may well turn positive. That near the conduction-band bottom, and at so high a charge, (0/−2) may not lie in the gap at all, given the error of the correction for the cell's size.", "These further numbers aren't settled. A state at a charge of +1 isn't counted, since this method can't put a further, loosely held hole on the same footing as the trapped first one. If it is counted, then by r²SCAN+rVV10's own states, at +2, +1, 0, −1 and −2, without the trapped one, (+1/0) lies 0.40 eV above the valence-band top.", "With the Fermi level at the valence-band top, the formation energy is 3.89 eV at a charge of −1. By these runs that charge is never stable.", "Another form of this crystal is 3 meV per atom lower, so this one may be unstable to a distortion that this supercell can't hold."], "on_the_method": {"known_error": "This sort of defect wasn't checked systematically, but donors' levels deeper than 0.1 eV were 0.4 eV from measured ones on average, and anion vacancies' 0.6 eV; formation energies were 0.5 eV off for Schottky and Frenkel pairs, nearly all in halides, and a like calculation of neutral oxygen vacancies was 0.8 eV off."}}, "run_times": {"this_property": ["Our DFT code, r²SCAN single point, 2 runs (8 atoms): 7 s (54 k-points) and 10 s (192 k-points) on 4 vCPUs (AMD EPYC).", "Our DFT code, r²SCAN single point with band energies, 2 runs (8 atoms, 54 k-points): 8 s (bands at 4 k-points) and 16 s (bands at 78 k-points) on 4 vCPUs (AMD EPYC).", "Our DFT code, HSE06 single point (8 atoms, 54 k-points): 43 s on 16 vCPUs (Intel Xeon).", "Our DFT code, r²SCAN single point with band energies (8 atoms, 108 k-points, bands at 4 k-points): 7 s on 4 vCPUs (AMD EPYC).", "Our DFT code, r²SCAN DFPT Γ-point phonons, permittivity and Born charges with their ground state (8 atoms, 90 k-points, further k-points of its own for the field's response): 95 s on 16 vCPUs (Intel Xeon).", "pydefect, finite-size charge corrections, 24 runs: 2 to 3 s each on 4 vCPUs (AMD EPYC), summing to 55 s.", "Its runs, timed or not, include those on the perfect crystal, and any on an element, but not those behind its hull of competing phases."]}}